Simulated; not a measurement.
{"formula": "C14H10Br3N5O4", "space_group": "P-1", "property": "orbital make-up of the electronic states", "method": {"name": "r²SCAN+rVV10, with Löwdin's projections of the states", "program": "our DFT code", "known_error": "In our tests on 61 crystals, our DFT code and VASP agreed within 0.05 eV on a centre and 1 point on a share nine times in ten, but another choice of orbitals often changes a share by 10 to 60% of itself, and typically moves a centre by 0.1 eV, or by 0.3 for an early metal's d and 0.7 for a metal's p."}, "notes": ["Our DFT code projects the states on free atoms' orbitals, made orthogonal by Löwdin's method, and our own script averages over energy, so counts and shares are approximate.", "A shell's centre is the mean energy of the middle 80% of its filled states, over all its element's atoms, and its marks are the means around their 10% and 90% points. Its count includes its share of the bonds, so a formally empty shell has one too.", "Energies are from the valence-band top, and states are counted down to −12 eV. A shell may have gaps between its marks, so its centre is a mean and needn't be a level. Weight in a distant band can pull a mark far out, and the centre too.", "The shares of the highest filled and the lowest empty state are means over any states that are degenerate with them. Those within 0.3 eV can differ, since a flatter band nearby can outweigh that state.", "The rest of the states lies in shells that aren't named, such as most elements' outer s, or in no orbital, as between the atoms.", "These states are calculated without spin–orbit coupling, which would split Br 4p.", "The remaining notes are on the crystal's structure and ground state.", "In a crystal of molecules, the gap in r²SCAN+rVV10 was typically 35 to 45% narrower than by G₀W₀ in our tests."], "caution": "Some of these results are doubtful; see the notes after them.", "values": {"filled_shells": {"C 2p": {"electrons_per_atom": 2.4, "centre_eV": -5.92, "lower_mark_eV": -10.4, "upper_mark_eV": -1.4}, "H 1s": {"electrons_per_atom": 0.5, "centre_eV": -7.74, "lower_mark_eV": -11.2, "upper_mark_eV": -5.9}, "O 2p": {"electrons_per_atom": 4.7, "centre_eV": -3.74, "lower_mark_eV": -7.6, "upper_mark_eV": -1.6}, "N 2p": {"electrons_per_atom": 3.5, "centre_eV": -6.48, "lower_mark_eV": -10.8, "upper_mark_eV": -2.4}, "Br 4p": {"electrons_per_atom": 5.0, "centre_eV": -2.94, "lower_mark_eV": -6.0, "upper_mark_eV": -1.5}}, "shares_within_0.3_eV_of_the_valence_band_top_percent": {"C 2p": 48, "N 2p": 28, "Br 4p": 19, "O 2p": 2, "the rest": 3}, "shares_within_0.3_eV_of_the_conduction_band_bottom_percent": {"N 2p": 50, "C 2p": 44, "Br 4p": 1, "the rest": 5}, "shares_of_the_highest_filled_state_percent": {"C 2p": 47, "N 2p": 30, "Br 4p": 18, "O 2p": 2, "the rest": 3}, "shares_of_the_lowest_empty_state_percent": {"N 2p": 49, "C 2p": 44, "Br 4p": 1, "the rest": 5}}, "structure": {"cell": {"a": 8.903, "b": 9.135, "c": 11.31, "alpha": 89.59, "beta": 109.56, "gamma": 94.25}, "sites": [["C", "2i", 0.0084, 0.3082, 0.2805], ["C", "2i", 0.0492, 0.703, 0.9798], ["C", "2i", 0.0688, 0.2177, 0.1053], ["C", "2i", 0.096, 0.219, 0.2334], ["C", "2i", 0.1086, 0.6091, 0.7981], ["C", "2i", 0.1388, 0.6208, 0.9264], ["C", "2i", 0.1957, 0.5033, 0.7469], ["C", "2i", 0.2158, 0.1228, 0.3188], ["C", "2i", 0.225, 0.0116, 0.7242], ["C", "2i", 0.278, 0.6381, 0.3931], ["C", "2i", 0.3158, 0.9096, 0.6992], ["C", "2i", 0.3728, 0.5361, 0.3741], ["C", "2i", 0.4206, 0.1294, 0.6754], ["C", "2i", 0.4767, 0.7555, 0.3492], ["H", "2i", -0.0101, 0.7361, 0.1358], ["H", "2i", 0.1375, 0.6239, 0.1538], ["H", "2i", 0.1162, 1.0004, 0.7467], ["H", "2i", 0.1688, 0.6256, 0.4147], ["H", "2i", 0.2427, 0.2465, 0.7194], ["H", "2i", 0.284, 0.8719, 0.3692], ["H", "2i", 0.3074, 0.791, 0.7012], ["H", "2i", 0.3637, 0.4174, 0.3764], ["H", "2i", 0.4151, 0.4423, 0.6755], ["H", "2i", 0.4768, 0.0687, 0.3553], ["O", "2i", 0.1388, 0.3717, 0.7355], ["O", "2i", 0.1646, 0.9934, 0.3287], ["O", "2i", 0.315, 0.5531, 0.7202], ["O", "2i", 0.3562, 0.1782, 0.3706], ["N", "2i", 0.0791, 0.708, 0.1058], ["N", "2i", 0.2928, 0.1468, 0.7097], ["N", "2i", 0.3444, 0.7734, 0.3772], ["N", "2i", 0.4356, 0.9851, 0.6687], ["N", "2i", 0.4962, 0.6115, 0.348], ["Br", "2i", 0.0522, 0.3167, 0.4568], ["Br", "2i", 0.1984, 0.107, 0.0416], ["Br", "2i", 0.309, 0.52, 0.0355]], "relaxed_in": "r²SCAN+rVV10", "starting_structure": "a measured one from the Crystallography Open Database"}, "ground_state": {"method": "r²SCAN+rVV10", "program": "our DFT code", "energy_above_hull_meV_per_atom": 245, "magnetic_order": "none"}, "notes_on_the_results": {"notes": ["What a shell has below the lowest energy that is counted, as in the 2s bands of N, O and F, is left out, so its count can be short. That limit may run through a band here, so the marks and centres of C 2p, H 1s and N 2p may depend on it.", "The remaining notes are on the crystal's structure and ground state.", "Its volume ends 5% smaller than in the measured structure from which it began. The calculation leaves out thermal and zero-point expansion."]}, "run_times": {"this_property": ["Our DFT code, r²SCAN+rVV10 single point with density of states (72 atoms, 3×3×3 k-mesh, 252-point k-mesh for the density of states): 11 min on 16 vCPUs (Intel Xeon)."]}}